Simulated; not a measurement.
{"formula": "C30H22N2S6", "space_group": "P-1", "property": "orbital make-up of the electronic states", "method": {"name": "r²SCAN+rVV10, with Löwdin's projections of the states", "program": "our DFT code", "known_error": "In our tests on 61 crystals, our DFT code and VASP agreed within 0.05 eV on a centre and 1 point on a share nine times in ten, but another choice of orbitals often changes a share by 10 to 60% of itself, and typically moves a centre by 0.1 eV, or by 0.3 for an early metal's d and 0.7 for a metal's p."}, "notes": ["Our DFT code projects the states on free atoms' orbitals, made orthogonal by Löwdin's method, and our own script averages over energy, so counts and shares are approximate.", "A shell's centre is the mean energy of the middle 80% of its filled states, over all its element's atoms, and its marks are the means around their 10% and 90% points. Its count includes its share of the bonds, so a formally empty shell has one too.", "Energies are from the valence-band top, and states are counted down to −12 eV. A shell may have gaps between its marks, so its centre is a mean and needn't be a level. Weight in a distant band can pull a mark far out, and the centre too.", "The shares of the highest filled and the lowest empty state are means over any states that are degenerate with them. Those within 0.3 eV can differ, since a flatter band nearby can outweigh that state.", "The rest of the states lies in shells that aren't named, such as most elements' outer s, or in no orbital, as between the atoms."], "caution": "Some of these results are doubtful; see the notes after them.", "structure": {"cell": {"a": 7.263, "b": 8.115, "c": 11.628, "alpha": 69.03, "beta": 77.05, "gamma": 92.85}, "sites": [["C", "2i", 0.0132, 0.4451, 0.2154], ["C", "2i", 0.0912, 0.3154, 0.2949], ["C", "2i", 0.1205, 0.5514, 0.0918], ["C", "2i", 0.1516, 0.852, 0.2478], ["C", "2i", 0.281, 0.2888, 0.2533], ["C", "2i", 0.2925, 0.614, 0.3882], ["C", "2i", 0.3072, 0.5286, 0.0452], ["C", "2i", 0.3457, 0.7684, 0.8311], ["C", "2i", 0.3693, 0.6735, 0.4802], ["C", "2i", 0.3636, 0.1583, 0.3355], ["C", "2i", 0.3907, 0.3948, 0.1267], ["C", "2i", 0.419, 0.6361, 0.9154], ["C", "2i", 0.4328, 0.9591, 0.0575], ["C", "2i", 0.4524, 0.869, 0.7065], ["C", "2i", 0.4633, 0.817, 0.1666], ["H", "2i", 0.0106, 0.2333, 0.3913], ["H", "2i", 0.0533, 0.6522, 0.0322], ["H", "2i", 0.1324, 0.5343, 0.7525], ["H", "2i", 0.1432, 0.5553, 0.4286], ["H", "2i", 0.2024, 0.7968, 0.8603], ["H", "2i", 0.2934, 0.7765, 0.5006], ["H", "2i", 0.278, 0.0805, 0.4316], ["H", "2i", 0.3496, 0.5591, 0.5696], ["H", "2i", 0.3737, 0.5164, 0.3639], ["H", "2i", 0.3876, 0.9695, 0.6446], ["H", "2i", 0.5213, 0.7248, 0.4422], ["N", "2i", 0.3018, 0.7608, 0.2674], ["S", "2i", 0.055, 0.1761, 0.6488], ["S", "2i", 0.2024, 0.0116, 0.0919], ["S", "2i", 0.3346, 0.2657, 0.8269]], "relaxed_in": "r²SCAN+rVV10", "starting_structure": "a measured one from the Crystallography Open Database"}, "values": {"filled_shells": {"C 2p": {"electrons_per_atom": 2.7, "centre_eV": -5.59, "lower_mark_eV": -9.8, "upper_mark_eV": -2.1}, "H 1s": {"electrons_per_atom": 0.7, "centre_eV": -6.07, "lower_mark_eV": -9.7, "upper_mark_eV": -3.9}, "N 2p": {"electrons_per_atom": 2.9, "centre_eV": -6.96, "lower_mark_eV": -11.4, "upper_mark_eV": -1.9}, "S 3p": {"electrons_per_atom": 4.0, "centre_eV": -3.14, "lower_mark_eV": -6.9, "upper_mark_eV": -1.0}}, "shares_within_0.3_eV_of_the_valence_band_top_percent": {"C 2p": 94, "S 3p": 4, "the rest": 1}, "shares_within_0.3_eV_of_the_conduction_band_bottom_percent": {"S 3p": 50, "C 2p": 46, "N 2p": 1, "the rest": 2}, "shares_of_the_highest_filled_state_percent": {"C 2p": 97, "S 3p": 1, "N 2p": 1, "the rest": 1}, "shares_of_the_lowest_empty_state_percent": {"S 3p": 52, "C 2p": 45, "the rest": 2}}, "ground_state": {"method": "r²SCAN+rVV10", "program": "our DFT code", "energy_above_hull_meV_per_atom": 162, "magnetic_order": "none"}, "notes_on_the_results": {"notes": ["What a shell has below the lowest energy that is counted, as in the 2s bands of N, O and F, is left out, so its count can be short. That limit may run through a band here, so the marks and centres of N 2p may depend on it.", "The remaining notes are on the crystal's structure and ground state.", "Its volume ends 6% smaller than in the measured structure from which it began. The calculation leaves out thermal and zero-point expansion.", "In r²SCAN+rVV10, a gap as narrow as this crystal's is often half the real one, or less."]}, "run_times": {"this_property": ["Our DFT code, r²SCAN+rVV10 single point with density of states (60 atoms, 48 k-points, 384-point k-mesh for the density of states): 4.6 min on 16 vCPUs (Intel Xeon)."]}}